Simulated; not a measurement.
{"formula": "Ni2(TeO3)Cl2", "space_group": "P2_1/m", "property": "altermagnetism and spin splitting", "method": {"name": "r²SCAN+U+rVV10 (U = 2.4 eV on Ni)", "program": "dft", "known_error": "Its classing of a given order agreed with a second analysis for all 137 antiferromagnets in our tests, so it is as sure as the calculated order and structure."}, "notes": ["These values belong to the calculated collinear order, which may well not be the real one, and another order would have others.", "The values leave out spin–orbit coupling.", "The remaining notes are on the crystal's structure and ground state.", "In our tests on oxides of divalent Mn or Ni, the gap in r²SCAN with a U was mostly too narrow, by up to 1.8 eV.", "r²SCAN+U+rVV10 can choose the wrong magnetic order, or give one to a crystal that really has none."], "structure": {"cell": {"a": 5.025, "b": 6.65, "c": 8.026, "beta": 106.1}, "sites": [["Ni", "2a", 0, 0, 0], ["Ni", "2e", 0.2693, 0.25, 0.8014], ["Te", "2e", 0.6072, 0.25, 0.2583], ["Cl", "2e", 0.1646, 0.25, 0.5013], ["Cl", "2e", 0.7466, 0.25, 0.7937], ["O", "2e", 0.2611, 0.25, 0.0696], ["O", "4f", 0.2381, 0.541, 0.8387]], "relaxed_in": "r²SCAN+U+rVV10 (U = 2.4 eV on Ni)", "starting_structure": "a calculated one from the Open Quantum Materials Database"}, "values": {"is_altermagnet": false, "largest_spin_moment_within_a_sphere_μB": 1.67, "best_other_order_less_best_altermagnet_meV_per_magnetic_atom": -17}, "ground_state": {"method": "r²SCAN+U+rVV10", "program": "dft", "energy_above_hull_meV_per_atom": 18, "magnetic_order": "antiferromagnetic"}, "notes_on_the_results": {"notes": ["In the calculated order, spins are opposed in all of the Ni1–Ni2 pairs at 2.89 Å and in none of the Ni1–Ni1 pairs at 3.33 Å. An element's sites are numbered as they come in the structure. The real crystal's pattern can be another.", "It isn't an altermagnet, since a translation takes one spin's atoms to the other's, which makes the two spins' bands the same at every k-point. Of the orders that were searched, the best altermagnet lies 17 meV per Ni higher. That compares the best order of each sort on the structure and k-points of the search's rougher runs, and so leaves out what each gains by relaxing."]}}